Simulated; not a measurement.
{"formula": "La2BiO2", "space_group": "I4/mmm", "property": "core-level binding energy in X-ray photoemission", "of": {"line": "O 1s"}, "method": {"name": "HSE06 without the valence electrons' spin–orbit coupling, with a core electron lifted to the Fermi level on one atom in a supercell of 45 atoms, and the valence electrons relaxed (ΔSCF)", "program": "dft", "known_error": "In our tests without moments, this calculation in HSE06 missed 25 measured lines of B to Ti by 0.45 eV on average, mostly on the low side."}, "notes": ["The energies are the calculation's own, with no measured line to set their scale. In the supercell, the DFT code's search for a lower state of the electrons was off. Satellites, vibrations and surfaces are left out."], "structure": {"cell": {"a": 4.077, "c": 14.239}, "sites": [["La", "4e", 0, 0, 0.3353], ["Bi", "2a", 0, 0, 0], ["O", "4d", 0, 0.5, 0.25]], "relaxed_in": "r²SCAN", "starting_structure": "a calculated one from the Materials Project"}, "values": {"binding_energy_from_the_fermi_level_eV": 528.89, "counted_from": "the Fermi level"}, "ground_state": {"method": "r²SCAN", "program": "dft", "energy_above_hull_meV_per_atom": 0, "magnetic_order": "none"}, "notes_on_the_results": {"notes": ["The same calculation in plain r²SCAN gives 529.62 eV. Part of that difference is the core's own, and alike in all of the element's crystals.", "The energies include −0.10 eV, by which a finer search of the k-points moves their zero in the ground state's own functional."]}, "run_times": {"this_property": ["HSE06 single point (5 atoms, 243 k-points): 37 s on 16 vCPUs (AMD EPYC).", "HSE06 ΔSCF core-level binding energy from a ground state and a spin-polarised core-hole run (45 atoms, 3×3×3 k-mesh): 27 min on 32 vCPUs (Intel Xeon).", "r²SCAN single point (5 atoms, 243 k-points): 6 s on 4 vCPUs (AMD EPYC).", "r²SCAN ΔSCF core-level binding energy from a ground state and a spin-polarised core-hole run (45 atoms, 3×3×3 k-mesh): 2.6 min on 16 vCPUs (AMD EPYC).", "Together these used 15 vCPU-hours."]}}